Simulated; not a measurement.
{"material": "amorphous Y₀.₉Al₀.₁O₁.₅ on 4H-SiC", "family": "amorphous insulators on GaN and silicon carbide", "design": {"channel": "4H-SiC", "host": "Y", "guest": "Al", "share": 0.1, "nitrogen": 0}, "what": "one periodic stack of partly crystallised Y₀.₉Al₀.₁O₁.₅ and 4H-SiC(0001), with two interfaces", "formula": "Al4Y34C120H24O69Si120", "method": "Quenched from the melt with the learned potential PET-MAD, and partly relaxed in r²SCAN with the channel's inner planes held. The barriers use this stack's line-up, HSE06 edges for the channel, and dielectric-dependent PBE0 edges for the vibrating glass. The channel is two mirrored halves, whose backs are capped with hydrogen and face each other across a gap.", "check_against_measurements": {"summary": "Barriers for holes were compared with 18 photoemission values from three groups, mostly of simple oxides on GaN. A change of insulator within one group's values was 0.63 eV off, against 1.03 eV for predicting no change, but among the metal oxides alone it was hardly better than predicting no change. Barriers for electrons failed the same check (1.6 eV off, no better than no change), and oxynitrides, the interface's own dipole and the other properties are unchecked.", "properties": {"barrier for holes": {"bar": "missed, with an error in a change of 0.63 eV, where 0.5 was allowed and predicting no change gives 1.03", "least_change_taken_as_resolved": "0.65 eV"}}, "failed": {"barrier for electrons": "an error in a change of 1.63 eV, against a bar of 0.50 and 1.60 for predicting no change"}}, "known_limit": "Against 12 measured cases on GaN and SiC, ten of this method's conduction edges were within about 0.8 eV, as often high as low. MgO's was about 3 eV too low, and that of an oxide of Al and Ti 1.5 eV too high. So a change in the barrier for electrons between insulators was no better than predicting none.", "caveats": ["By our own rule, a cell is partly crystallised if its cations' strongest Bragg peak is over half a perfect crystal's. Glassy ones have 0.15 to 0.4 of it, and some lie between.", "The hybrid's gaps of these glasses can miss those of real films by about 2 eV either way. Silica's is 9.9 eV against a measured 8.9 (Afanas'ev and Stesmans, 2000), and MgO's barriers on GaN are 2.3 eV for holes and 0.1 for electrons, against a measured 1.2 and 2.8 (Supardan and colleagues, 2019)."], "quench_ps": 13.8, "partly_crystallised": true, "strongest_bragg_peak_of_the_cations": 0.625, "barriers_ev": {"electrons": 0.227, "holes": 2.478}, "r2scan_gap_at_one_k_point_ev": 2.768, "largest_force_left_ev_angstrom": 0.104, "structure_from_learned_potential": {"lattice_angstrom": [[9.228, 5.328, 0.0], [-9.228, 5.328, 0.0], [0.0, 0.0, 45.022]], "sites_fractional": [["Si", 0.0, 0.5028, 0.608], ["Si", 0.1666, 0.8364, 0.6086], ["Si", 0.9964, 0.0024, 0.6087], ["Si", 0.1621, 0.3348, 0.6098], ["Si", 0.3341, 0.6696, 0.6093], ["Si", 0.3293, 0.169, 0.608], ["Si", 0.5009, 0.503, 0.6089], ["Si", 0.6678, 0.8356, 0.6088], ["Si", 0.4991, 0.0028, 0.6083], ["Si", 0.6636, 0.3343, 0.6084], ["Si", 0.8344, 0.668, 0.6103], ["Si", 0.8309, 0.1724, 0.609], ["C", 0.1678, 0.6699, 0.5949], ["C", 0.3325, 0.0029, 0.5948], ["C", 0.1632, 0.1686, 0.5949], ["C", 0.3322, 0.5013, 0.5957], ["C", 0.5005, 0.8355, 0.5952], ["C", 0.4976, 0.3351, 0.5948], ["C", 0.6679, 0.6688, 0.5953], ["C", 0.8314, 0.0039, 0.5951], ["C", 0.6645, 0.1686, 0.5944], ["C", 0.8319, 0.5014, 0.595], ["C", 0.9991, 0.8355, 0.5954], ["C", 0.9984, 0.3354, 0.5946], ["Si", 0.167, 0.6672, 0.5529], ["Si", 0.3331, 0.0004, 0.5527], ["Si", 0.1659, 0.167, 0.5529], ["Si", 0.333, 0.5002, 0.5533], ["Si", 0.5001, 0.8335, 0.553], ["Si", 0.4996, 0.3337, 0.5527], ["Si", 0.667, 0.667, 0.5531], ["Si", 0.8329, 0.0007, 0.553], ["Si", 0.6664, 0.1669, 0.5527], ["Si", 0.833, 0.5003, 0.553], ["Si", 0.9996, 0.8335, 0.5531], ["Si", 0.9998, 0.3335, 0.5528], ["C", 0.1667, 0.5, 0.5389], ["C", 0.3333, 0.8333, 0.5389], ["C", 0.1667, 1.0, 0.5389], ["C", 0.3333, 0.3333, 0.5389], ["C", 0.5, 0.6667, 0.5389], ["C", 0.5, 0.1667, 0.5389], ["C", 0.6667, 0.5, 0.5389], ["C", 0.8333, 0.8333, 0.5389], ["C", 0.6667, 1.0, 0.5389], ["C", 0.8333, 0.3333, 0.5389], ["C", 0.0, 0.6667, 0.5389], ["C", 0.0, 0.1667, 0.5389], ["Si", 0.1667, 0.5, 0.4968], ["Si", 0.3333, 0.8333, 0.4968], ["Si", 0.1667, 1.0, 0.4968], ["Si", 0.3333, 0.3333, 0.4968], ["Si", 0.5, 0.6667, 0.4968], ["Si", 0.5, 0.1667, 0.4968], ["Si", 0.6667, 0.5, 0.4968], ["Si", 0.8333, 0.8333, 0.4968], ["Si", 0.6667, 1.0, 0.4968], ["Si", 0.8333, 0.3333, 0.4968], ["Si", 0.0, 0.6667, 0.4968], ["Si", 0.0, 0.1667, 0.4968], ["C", 0.1667, 0.6667, 0.4828], ["C", 0.3333, 0.0, 0.4828], ["C", 0.1667, 0.1667, 0.4828], ["C", 0.3333, 0.5, 0.4828], ["C", 0.5, 0.8333, 0.4828], ["C", 0.5, 0.3333, 0.4828], ["C", 0.6667, 0.6667, 0.4828], ["C", 0.8333, 0.0, 0.4828], ["C", 0.6667, 0.1667, 0.4828], ["C", 0.8333, 0.5, 0.4828], ["C", 0.0, 0.8333, 0.4828], ["C", 0.0, 0.3333, 0.4828], ["Si", 0.1667, 0.6667, 0.4409], ["Si", 0.3333, 0.0, 0.4409], ["Si", 0.1667, 0.1667, 0.4409], ["Si", 0.3333, 0.5, 0.4409], ["Si", 0.5, 0.8333, 0.4409], ["Si", 0.5, 0.3333, 0.4409], ["Si", 0.6667, 0.6667, 0.4409], ["Si", 0.8333, 0.0, 0.4409], ["Si", 0.6667, 0.1667, 0.4409], ["Si", 0.8333, 0.5, 0.4409], ["Si", 0.0, 0.8333, 0.4409], ["Si", 0.0, 0.3333, 0.4409], ["C", 1.0, 0.5, 0.427], ["C", 0.1667, 0.8333, 0.427], ["C", 0.0, 0.0, 0.427], ["C", 0.1667, 0.3333, 0.427], ["C", 0.3333, 0.6667, 0.427], ["C", 0.3333, 0.1667, 0.427], ["C", 0.5, 0.5, 0.427], ["C", 0.6667, 0.8333, 0.427], ["C", 0.5, 1.0, 0.427], ["C", 0.6667, 0.3333, 0.427], ["C", 0.8333, 0.6667, 0.427], ["C", 0.8333, 0.1667, 0.427], ["Si", 1.0, 0.5, 0.385], ["Si", 0.1667, 0.8333, 0.385], ["Si", 0.0, 0.0, 0.385], ["Si", 0.1667, 0.3333, 0.385], ["Si", 0.3333, 0.6667, 0.385], ["Si", 0.3333, 0.1667, 0.385], ["Si", 0.5, 0.5, 0.385], ["Si", 0.6667, 0.8333, 0.385], ["Si", 0.5, 1.0, 0.385], ["Si", 0.6667, 0.3333, 0.385], ["Si", 0.8333, 0.6667, 0.385], ["Si", 0.8333, 0.1667, 0.385], ["C", 0.1667, 0.6667, 0.371], ["C", 0.3333, 0.0, 0.371], ["C", 0.1667, 0.1667, 0.371], ["C", 0.3333, 0.5, 0.371], ["C", 0.5, 0.8333, 0.371], ["C", 0.5, 0.3333, 0.371], ["C", 0.6667, 0.6667, 0.371], ["C", 0.8333, 0.0, 0.371], ["C", 0.6667, 0.1667, 0.371], ["C", 0.8333, 0.5, 0.371], ["C", 0.0, 0.8333, 0.371], ["C", 0.0, 0.3333, 0.371], ["H", 0.1667, 0.6667, 0.3472], ["H", 0.3333, 0.0, 0.3472], ["H", 0.1667, 0.1667, 0.3472], ["H", 0.3333, 0.5, 0.3472], ["H", 0.5, 0.8333, 0.3472], ["H", 0.5, 0.3333, 0.3472], ["H", 0.6667, 0.6667, 0.3472], ["H", 0.8333, 0.0, 0.3472], ["H", 0.6667, 0.1667, 0.3472], ["H", 0.8333, 0.5, 0.3472], ["H", 0.0, 0.8333, 0.3472], ["H", 0.0, 0.3333, 0.3472], ["Si", 0.0042, 0.5026, 0.0007], ["Si", 0.1686, 0.8363, 0.0016], ["Si", 0.9979, 0.9971, 0.001], ["Si", 0.1725, 0.3343, 0.9977], ["Si", 0.336, 0.6729, 0.9995], ["Si", 0.3288, 0.1582, 0.9987], ["Si", 0.5029, 0.5001, 0.9986], ["Si", 0.6674, 0.8295, 0.0008], ["Si", 0.5067, 0.0012, 0.9998], ["Si", 0.6677, 0.3307, 0.9992], ["Si", 0.8378, 0.6659, 0.0], ["Si", 0.8413, 0.1662, 0.9999], ["C", 0.1688, 0.6689, 0.0144], ["C", 0.3383, 0.0003, 0.0142], ["C", 0.167, 0.1665, 0.0132], ["C", 0.3358, 0.5019, 0.0119], ["C", 0.5028, 0.834, 0.0143], ["C", 0.498, 0.3298, 0.0121], ["C", 0.6682, 0.6632, 0.0139], ["C", 0.8335, 0.998, 0.0143], ["C", 0.6731, 0.1675, 0.0135], ["C", 0.8343, 0.4976, 0.0138], ["C", 0.0012, 0.8339, 0.0149], ["C", 0.0067, 0.335, 0.0132], ["Si", 0.1671, 0.6672, 0.0561], ["Si", 0.3345, 0.0004, 0.056], ["Si", 0.1669, 0.1671, 0.0556], ["Si", 0.3335, 0.5001, 0.0552], ["Si", 0.5002, 0.8335, 0.056], ["Si", 0.4995, 0.3326, 0.0551], ["Si", 0.6666, 0.6656, 0.0558], ["Si", 0.8331, 0.9997, 0.0562], ["Si", 0.668, 0.1669, 0.0557], ["Si", 0.8331, 0.4993, 0.0558], ["Si", 0.9999, 0.8334, 0.0564], ["Si", 0.0015, 0.3336, 0.0556], ["C", 0.1667, 0.5, 0.0698], ["C", 0.3333, 0.8333, 0.0698], ["C", 0.1667, 1.0, 0.0698], ["C", 0.3333, 0.3333, 0.0698], ["C", 0.5, 0.6667, 0.0698], ["C", 0.5, 0.1667, 0.0698], ["C", 0.6667, 0.5, 0.0698], ["C", 0.8333, 0.8333, 0.0698], ["C", 0.6667, 1.0, 0.0698], ["C", 0.8333, 0.3333, 0.0698], ["C", 0.0, 0.6667, 0.0698], ["C", 0.0, 0.1667, 0.0698], ["Si", 0.1667, 0.5, 0.1118], ["Si", 0.3333, 0.8333, 0.1118], ["Si", 0.1667, 1.0, 0.1118], ["Si", 0.3333, 0.3333, 0.1118], ["Si", 0.5, 0.6667, 0.1118], ["Si", 0.5, 0.1667, 0.1118], ["Si", 0.6667, 0.5, 0.1118], ["Si", 0.8333, 0.8333, 0.1118], ["Si", 0.6667, 1.0, 0.1118], ["Si", 0.8333, 0.3333, 0.1118], ["Si", 0.0, 0.6667, 0.1118], ["Si", 0.0, 0.1667, 0.1118], ["C", 0.1667, 0.6667, 0.1259], ["C", 0.3333, 0.0, 0.1259], ["C", 0.1667, 0.1667, 0.1259], ["C", 0.3333, 0.5, 0.1259], ["C", 0.5, 0.8333, 0.1259], ["C", 0.5, 0.3333, 0.1259], ["C", 0.6667, 0.6667, 0.1259], ["C", 0.8333, 0.0, 0.1259], ["C", 0.6667, 0.1667, 0.1259], ["C", 0.8333, 0.5, 0.1259], ["C", 0.0, 0.8333, 0.1259], ["C", 0.0, 0.3333, 0.1259], ["Si", 0.1667, 0.6667, 0.1678], ["Si", 0.3333, 0.0, 0.1678], ["Si", 0.1667, 0.1667, 0.1678], ["Si", 0.3333, 0.5, 0.1678], ["Si", 0.5, 0.8333, 0.1678], ["Si", 0.5, 0.3333, 0.1678], ["Si", 0.6667, 0.6667, 0.1678], ["Si", 0.8333, 0.0, 0.1678], ["Si", 0.6667, 0.1667, 0.1678], ["Si", 0.8333, 0.5, 0.1678], ["Si", 0.0, 0.8333, 0.1678], ["Si", 0.0, 0.3333, 0.1678], ["C", 1.0, 0.5, 0.1816], ["C", 0.1667, 0.8333, 0.1816], ["C", 0.0, 0.0, 0.1816], ["C", 0.1667, 0.3333, 0.1816], ["C", 0.3333, 0.6667, 0.1816], ["C", 0.3333, 0.1667, 0.1816], ["C", 0.5, 0.5, 0.1816], ["C", 0.6667, 0.8333, 0.1816], ["C", 0.5, 1.0, 0.1816], ["C", 0.6667, 0.3333, 0.1816], ["C", 0.8333, 0.6667, 0.1816], ["C", 0.8333, 0.1667, 0.1816], ["Si", 1.0, 0.5, 0.2237], ["Si", 0.1667, 0.8333, 0.2237], ["Si", 0.0, 0.0, 0.2237], ["Si", 0.1667, 0.3333, 0.2237], ["Si", 0.3333, 0.6667, 0.2237], ["Si", 0.3333, 0.1667, 0.2237], ["Si", 0.5, 0.5, 0.2237], ["Si", 0.6667, 0.8333, 0.2237], ["Si", 0.5, 1.0, 0.2237], ["Si", 0.6667, 0.3333, 0.2237], ["Si", 0.8333, 0.6667, 0.2237], ["Si", 0.8333, 0.1667, 0.2237], ["C", 0.1667, 0.6667, 0.2377], ["C", 0.3333, 0.0, 0.2377], ["C", 0.1667, 0.1667, 0.2377], ["C", 0.3333, 0.5, 0.2377], ["C", 0.5, 0.8333, 0.2377], ["C", 0.5, 0.3333, 0.2377], ["C", 0.6667, 0.6667, 0.2377], ["C", 0.8333, 0.0, 0.2377], ["C", 0.6667, 0.1667, 0.2377], ["C", 0.8333, 0.5, 0.2377], ["C", 0.0, 0.8333, 0.2377], ["C", 0.0, 0.3333, 0.2377], ["H", 0.1667, 0.6667, 0.2615], ["H", 0.3333, 0.0, 0.2615], ["H", 0.1667, 0.1667, 0.2615], ["H", 0.3333, 0.5, 0.2615], ["H", 0.5, 0.8333, 0.2615], ["H", 0.5, 0.3333, 0.2615], ["H", 0.6667, 0.6667, 0.2615], ["H", 0.8333, 0.0, 0.2615], ["H", 0.6667, 0.1667, 0.2615], ["H", 0.8333, 0.5, 0.2615], ["H", 0.0, 0.8333, 0.2615], ["H", 0.0, 0.3333, 0.2615], ["O", 0.8141, 0.4256, 0.7542], ["O", 0.2117, 0.6939, 0.8553], ["O", 0.7913, 0.6631, 0.7213], ["Y", 0.1322, 0.982, 0.6765], ["O", 0.0236, 0.9567, 0.856], ["O", 0.835, 0.6669, 0.6466], ["O", 0.9894, 0.0052, 0.6453], ["O", 0.1619, 0.846, 0.9654], ["O", 0.3428, 0.7166, 0.7072], ["O", 0.951, 0.2248, 0.9095], ["Y", 0.4277, 0.1649, 0.8039], ["Y", 0.4891, 0.1675, 0.6759], ["O", 0.7899, 0.8049, 0.8159], ["O", 0.146, 0.8313, 0.7089], ["Y", 0.8111, 0.4459, 0.8029], ["O", 0.7603, 0.6022, 0.8921], ["Al", 0.7961, 0.1496, 0.8019], ["Y", 0.6824, 0.6639, 0.678], ["O", 0.3219, 0.1701, 0.6449], ["O", 0.5922, 0.4266, 0.7928], ["O", 0.5184, 0.0201, 0.707], ["O", 0.1561, 0.3363, 0.855], ["Y", 0.7722, 0.9027, 0.8592], ["O", 0.0805, 0.8233, 0.9126], ["Y", 0.1598, 0.669, 0.6756], ["Y", 0.5736, 0.6199, 0.8095], ["O", 0.0053, 0.5151, 0.9021], ["O", 0.826, 0.4423, 0.8509], ["O", 0.9996, 0.5215, 0.7062], ["Y", 0.2068, 0.1624, 0.8739], ["O", 0.3355, 0.692, 0.9635], ["O", 0.0133, 0.0436, 0.7098], ["Y", 0.3741, 0.6064, 0.7462], ["O", 0.1162, 0.0985, 0.9175], ["O", 0.3058, 0.1296, 0.9623], ["Y", 0.9828, 0.6752, 0.7423], ["O", 0.8184, 0.1127, 0.8392], ["O", 0.6993, 0.8473, 0.9052], ["Y", 0.1871, 0.1282, 0.7451], ["O", 0.4089, 0.1208, 0.7552], ["Al", 0.1198, 0.9611, 0.9411], ["O", 0.0101, 0.9007, 0.7606], ["Y", 0.5119, 0.8515, 0.6759], ["O", 0.6636, 0.82, 0.9649], ["Y", 0.5228, 0.8392, 0.9321], ["Y", 0.1617, 0.6851, 0.9336], ["Y", 0.7905, 0.8701, 0.7475], ["O", 0.3312, 0.5546, 0.8052], ["O", 0.9595, 0.3308, 0.7977], ["Y", 0.8347, 0.3668, 0.6763], ["O", 0.3958, 0.9223, 0.9082], ["O", 0.4088, 0.3195, 0.9101], ["Al", 0.356, 0.4196, 0.9348], ["O", 0.8468, 0.6699, 0.9643], ["O", 0.8278, 0.1846, 0.6454], ["Y", 0.2321, 0.7051, 0.8028], ["O", 0.2062, 0.1503, 0.7977], ["O", 0.1696, 0.8407, 0.6452], ["O", 0.4977, 0.0054, 0.645], ["O", 0.1936, 0.3465, 0.7519], ["Y", 0.6122, 0.4679, 0.741], ["Y", 0.7093, 0.6786, 0.9321], ["Y", 0.6589, 0.1748, 0.7428], ["O", 0.6546, 0.1905, 0.7971], ["Y", 0.8501, 0.3408, 0.9345], ["O", 0.4963, 0.4982, 0.8511], ["O", 0.67, 0.2565, 0.9024], ["O", 0.306, 0.1758, 0.7009], ["O", 0.7926, 0.0704, 0.7671], ["Y", 0.1678, 0.331, 0.8049], ["O", 0.0033, 0.5069, 0.6442], ["Al", 0.0134, 0.1596, 0.9398], ["O", 0.5936, 0.6614, 0.7612], ["Y", 0.3944, 0.9221, 0.8596], ["O", 0.4203, 0.8109, 0.7697], ["O", 0.5204, 0.8068, 0.851], ["Y", 0.0028, 0.3794, 0.7436], ["O", 0.1821, 0.3253, 0.959], ["Y", 0.482, 0.1516, 0.9318], ["O", 0.5184, 0.0071, 0.9634], ["O", 0.6727, 0.8366, 0.6457], ["Y", 0.9391, 0.3177, 0.8679], ["Y", 0.3399, 0.8929, 0.7373], ["O", 0.6552, 0.3261, 0.6447], ["O", 0.9974, 0.9996, 0.9639], ["Y", 0.0386, 0.8978, 0.8095], ["Y", 0.3526, 0.577, 0.8651], ["O", 0.641, 0.3258, 0.7067], ["O", 0.1568, 0.3328, 0.646], ["O", 0.3746, 0.5719, 0.9136], ["O", 0.501, 0.5016, 0.9614], ["O", 0.3386, 0.6786, 0.646], ["O", 0.15, 0.6082, 0.7574], ["O", 0.8713, 0.1723, 0.9635], ["O", 0.6973, 0.8634, 0.7026], ["O", 0.8469, 0.2188, 0.7098], ["Y", 0.8675, 0.0609, 0.6795], ["Y", 0.6014, 0.3886, 0.8741], ["O", 0.4092, 0.159, 0.8558], ["O", 0.5059, 0.5041, 0.6457], ["O", 0.9976, 0.6738, 0.7993], ["O", 0.285, 0.9283, 0.8142], ["Y", 0.9737, 0.6691, 0.8752], ["Y", 0.3271, 0.3646, 0.6751], ["O", 0.0126, 0.5105, 0.9644], ["O", 0.4754, 0.5148, 0.7086], ["O", 0.6634, 0.3179, 0.9628]]}, "structure_after_r2scan": {"lattice_angstrom": [[9.228, 5.328, 0.0], [-9.228, 5.328, 0.0], [0.0, 0.0, 45.022]], "sites_fractional": [["Si", 0.9962, 0.4984, 0.6079], ["Si", 0.1656, 0.8328, 0.6085], ["Si", 0.996, 0.0006, 0.6087], ["Si", 0.1612, 0.3331, 0.6097], ["Si", 0.332, 0.666, 0.6088], ["Si", 0.3282, 0.1657, 0.6081], ["Si", 0.4981, 0.4994, 0.6088], ["Si", 0.6663, 0.8329, 0.609], ["Si", 0.4981, 0.9992, 0.6086], ["Si", 0.6613, 0.3308, 0.609], ["Si", 0.8333, 0.6662, 0.6104], ["Si", 0.8299, 0.1682, 0.6091], ["C", 0.165, 0.6659, 0.5948], ["C", 0.3318, 0.0001, 0.5949], ["C", 0.1628, 0.1669, 0.595], ["C", 0.3309, 0.499, 0.5954], ["C", 0.4992, 0.8328, 0.5952], ["C", 0.4964, 0.3324, 0.5949], ["C", 0.6661, 0.6661, 0.5956], ["C", 0.8304, 0.0009, 0.5952], ["C", 0.6637, 0.166, 0.5948], ["C", 0.8293, 0.4987, 0.5952], ["C", 0.9984, 0.8337, 0.5955], ["C", 0.9969, 0.3325, 0.5947], ["Si", 0.1664, 0.6665, 0.5529], ["Si", 0.3331, 0.0, 0.5528], ["Si", 0.1659, 0.1668, 0.553], ["Si", 0.3327, 0.4996, 0.5531], ["Si", 0.5, 0.8332, 0.553], ["Si", 0.4994, 0.3332, 0.5529], ["Si", 0.6667, 0.6665, 0.5532], ["Si", 0.8327, 0.0002, 0.553], ["Si", 0.6663, 0.1665, 0.5529], ["Si", 0.8323, 0.4997, 0.5531], ["Si", 0.9995, 0.8332, 0.5532], ["Si", 0.9995, 0.3329, 0.5529], ["C", 0.1667, 0.5, 0.5389], ["C", 0.3333, 0.8333, 0.5389], ["C", 0.1667, 1.0, 0.5389], ["C", 0.3333, 0.3333, 0.5389], ["C", 0.5, 0.6667, 0.5389], ["C", 0.5, 0.1667, 0.5389], ["C", 0.6667, 0.5, 0.5389], ["C", 0.8333, 0.8333, 0.5389], ["C", 0.6667, 1.0, 0.5389], ["C", 0.8333, 0.3333, 0.5389], ["C", 0.0, 0.6667, 0.5389], ["C", 0.0, 0.1667, 0.5389], ["Si", 0.1667, 0.5, 0.4968], ["Si", 0.3333, 0.8333, 0.4968], ["Si", 0.1667, 1.0, 0.4968], ["Si", 0.3333, 0.3333, 0.4968], ["Si", 0.5, 0.6667, 0.4968], ["Si", 0.5, 0.1667, 0.4968], ["Si", 0.6667, 0.5, 0.4968], ["Si", 0.8333, 0.8333, 0.4968], ["Si", 0.6667, 1.0, 0.4968], ["Si", 0.8333, 0.3333, 0.4968], ["Si", 0.0, 0.6667, 0.4968], ["Si", 0.0, 0.1667, 0.4968], ["C", 0.1667, 0.6667, 0.4828], ["C", 0.3333, 0.0, 0.4828], ["C", 0.1667, 0.1667, 0.4828], ["C", 0.3333, 0.5, 0.4828], ["C", 0.5, 0.8333, 0.4828], ["C", 0.5, 0.3333, 0.4828], ["C", 0.6667, 0.6667, 0.4828], ["C", 0.8333, 0.0, 0.4828], ["C", 0.6667, 0.1667, 0.4828], ["C", 0.8333, 0.5, 0.4828], ["C", 0.0, 0.8333, 0.4828], ["C", 0.0, 0.3333, 0.4828], ["Si", 0.1667, 0.6667, 0.4409], ["Si", 0.3333, 0.0, 0.4409], ["Si", 0.1667, 0.1667, 0.4409], ["Si", 0.3333, 0.5, 0.4409], ["Si", 0.5, 0.8333, 0.4409], ["Si", 0.5, 0.3333, 0.4409], ["Si", 0.6667, 0.6667, 0.4409], ["Si", 0.8333, 0.0, 0.4409], ["Si", 0.6667, 0.1667, 0.4409], ["Si", 0.8333, 0.5, 0.4409], ["Si", 0.0, 0.8333, 0.4409], ["Si", 0.0, 0.3333, 0.4409], ["C", 1.0, 0.5, 0.427], ["C", 0.1667, 0.8333, 0.427], ["C", 0.0, 0.0, 0.427], ["C", 0.1667, 0.3333, 0.427], ["C", 0.3333, 0.6667, 0.427], ["C", 0.3333, 0.1667, 0.427], ["C", 0.5, 0.5, 0.427], ["C", 0.6667, 0.8333, 0.427], ["C", 0.5, 1.0, 0.427], ["C", 0.6667, 0.3333, 0.427], ["C", 0.8333, 0.6667, 0.427], ["C", 0.8333, 0.1667, 0.427], ["Si", 1.0, 0.5, 0.385], ["Si", 0.1667, 0.8333, 0.385], ["Si", 0.0, 0.0, 0.385], ["Si", 0.1667, 0.3333, 0.385], ["Si", 0.3333, 0.6667, 0.385], ["Si", 0.3333, 0.1667, 0.385], ["Si", 0.5, 0.5, 0.385], ["Si", 0.6667, 0.8333, 0.385], ["Si", 0.5, 1.0, 0.385], ["Si", 0.6667, 0.3333, 0.385], ["Si", 0.8333, 0.6667, 0.385], ["Si", 0.8333, 0.1667, 0.385], ["C", 0.1667, 0.6667, 0.371], ["C", 0.3333, 0.0, 0.371], ["C", 0.1667, 0.1667, 0.371], ["C", 0.3333, 0.5, 0.371], ["C", 0.5, 0.8333, 0.371], ["C", 0.5, 0.3333, 0.371], ["C", 0.6667, 0.6667, 0.371], ["C", 0.8333, 0.0, 0.371], ["C", 0.6667, 0.1667, 0.371], ["C", 0.8333, 0.5, 0.371], ["C", 0.0, 0.8333, 0.371], ["C", 0.0, 0.3333, 0.371], ["H", 0.1667, 0.6667, 0.3472], ["H", 0.3333, 0.0, 0.3472], ["H", 0.1667, 0.1667, 0.3472], ["H", 0.3333, 0.5, 0.3472], ["H", 0.5, 0.8333, 0.3472], ["H", 0.5, 0.3333, 0.3472], ["H", 0.6667, 0.6667, 0.3472], ["H", 0.8333, 0.0, 0.3472], ["H", 0.6667, 0.1667, 0.3472], ["H", 0.8333, 0.5, 0.3472], ["H", 0.0, 0.8333, 0.3472], ["H", 0.0, 0.3333, 0.3472], ["Si", 0.0018, 0.5013, 0.9994], ["Si", 0.1696, 0.8389, 0.9998], ["Si", 0.9982, 0.9979, 0.0023], ["Si", 0.1687, 0.3303, 0.998], ["Si", 0.3337, 0.6696, 0.9987], ["Si", 0.3358, 0.171, 0.0], ["Si", 0.504, 0.4981, 0.0001], ["Si", 0.6668, 0.8283, 0.0006], ["Si", 0.5064, 0.9998, 0.0001], ["Si", 0.6666, 0.3305, 0.999], ["Si", 0.84, 0.6724, 0.9985], ["Si", 0.8392, 0.1641, 0.0003], ["C", 0.1676, 0.6693, 0.0131], ["C", 0.3382, 0.0031, 0.013], ["C", 0.1669, 0.1666, 0.014], ["C", 0.3344, 0.4999, 0.0117], ["C", 0.501, 0.8316, 0.014], ["C", 0.5028, 0.3332, 0.0145], ["C", 0.67, 0.6643, 0.0138], ["C", 0.8321, 0.9969, 0.0149], ["C", 0.6721, 0.1669, 0.0136], ["C", 0.8342, 0.5009, 0.0123], ["C", 0.0031, 0.8345, 0.0146], ["C", 0.0048, 0.3348, 0.0129], ["Si", 0.1667, 0.6673, 0.0555], ["Si", 0.3342, 0.0006, 0.0555], ["Si", 0.1668, 0.1671, 0.0559], ["Si", 0.3329, 0.4997, 0.0551], ["Si", 0.4999, 0.8329, 0.0558], ["Si", 0.5009, 0.3333, 0.056], ["Si", 0.6674, 0.6657, 0.0557], ["Si", 0.8324, 0.9993, 0.0563], ["Si", 0.6678, 0.1667, 0.0556], ["Si", 0.833, 0.5003, 0.0551], ["Si", 0.0003, 0.8329, 0.0562], ["Si", 0.0013, 0.3337, 0.0554], ["C", 0.1667, 0.5, 0.0698], ["C", 0.3333, 0.8333, 0.0698], ["C", 0.1667, 1.0, 0.0698], ["C", 0.3333, 0.3333, 0.0698], ["C", 0.5, 0.6667, 0.0698], ["C", 0.5, 0.1667, 0.0698], ["C", 0.6667, 0.5, 0.0698], ["C", 0.8333, 0.8333, 0.0698], ["C", 0.6667, 1.0, 0.0698], ["C", 0.8333, 0.3333, 0.0698], ["C", 0.0, 0.6667, 0.0698], ["C", 0.0, 0.1667, 0.0698], ["Si", 0.1667, 0.5, 0.1118], ["Si", 0.3333, 0.8333, 0.1118], ["Si", 0.1667, 1.0, 0.1118], ["Si", 0.3333, 0.3333, 0.1118], ["Si", 0.5, 0.6667, 0.1118], ["Si", 0.5, 0.1667, 0.1118], ["Si", 0.6667, 0.5, 0.1118], ["Si", 0.8333, 0.8333, 0.1118], ["Si", 0.6667, 1.0, 0.1118], ["Si", 0.8333, 0.3333, 0.1118], ["Si", 0.0, 0.6667, 0.1118], ["Si", 0.0, 0.1667, 0.1118], ["C", 0.1667, 0.6667, 0.1259], ["C", 0.3333, 0.0, 0.1259], ["C", 0.1667, 0.1667, 0.1259], ["C", 0.3333, 0.5, 0.1259], ["C", 0.5, 0.8333, 0.1259], ["C", 0.5, 0.3333, 0.1259], ["C", 0.6667, 0.6667, 0.1259], ["C", 0.8333, 0.0, 0.1259], ["C", 0.6667, 0.1667, 0.1259], ["C", 0.8333, 0.5, 0.1259], ["C", 0.0, 0.8333, 0.1259], ["C", 0.0, 0.3333, 0.1259], ["Si", 0.1667, 0.6667, 0.1678], ["Si", 0.3333, 0.0, 0.1678], ["Si", 0.1667, 0.1667, 0.1678], ["Si", 0.3333, 0.5, 0.1678], ["Si", 0.5, 0.8333, 0.1678], ["Si", 0.5, 0.3333, 0.1678], ["Si", 0.6667, 0.6667, 0.1678], ["Si", 0.8333, 0.0, 0.1678], ["Si", 0.6667, 0.1667, 0.1678], ["Si", 0.8333, 0.5, 0.1678], ["Si", 0.0, 0.8333, 0.1678], ["Si", 0.0, 0.3333, 0.1678], ["C", 1.0, 0.5, 0.1816], ["C", 0.1667, 0.8333, 0.1816], ["C", 0.0, 0.0, 0.1816], ["C", 0.1667, 0.3333, 0.1816], ["C", 0.3333, 0.6667, 0.1816], ["C", 0.3333, 0.1667, 0.1816], ["C", 0.5, 0.5, 0.1816], ["C", 0.6667, 0.8333, 0.1816], ["C", 0.5, 1.0, 0.1816], ["C", 0.6667, 0.3333, 0.1816], ["C", 0.8333, 0.6667, 0.1816], ["C", 0.8333, 0.1667, 0.1816], ["Si", 1.0, 0.5, 0.2237], ["Si", 0.1667, 0.8333, 0.2237], ["Si", 0.0, 0.0, 0.2237], ["Si", 0.1667, 0.3333, 0.2237], ["Si", 0.3333, 0.6667, 0.2237], ["Si", 0.3333, 0.1667, 0.2237], ["Si", 0.5, 0.5, 0.2237], ["Si", 0.6667, 0.8333, 0.2237], ["Si", 0.5, 1.0, 0.2237], ["Si", 0.6667, 0.3333, 0.2237], ["Si", 0.8333, 0.6667, 0.2237], ["Si", 0.8333, 0.1667, 0.2237], ["C", 0.1667, 0.6667, 0.2377], ["C", 0.3333, 0.0, 0.2377], ["C", 0.1667, 0.1667, 0.2377], ["C", 0.3333, 0.5, 0.2377], ["C", 0.5, 0.8333, 0.2377], ["C", 0.5, 0.3333, 0.2377], ["C", 0.6667, 0.6667, 0.2377], ["C", 0.8333, 0.0, 0.2377], ["C", 0.6667, 0.1667, 0.2377], ["C", 0.8333, 0.5, 0.2377], ["C", 0.0, 0.8333, 0.2377], ["C", 0.0, 0.3333, 0.2377], ["H", 0.1667, 0.6667, 0.2615], ["H", 0.3333, 0.0, 0.2615], ["H", 0.1667, 0.1667, 0.2615], ["H", 0.3333, 0.5, 0.2615], ["H", 0.5, 0.8333, 0.2615], ["H", 0.5, 0.3333, 0.2615], ["H", 0.6667, 0.6667, 0.2615], ["H", 0.8333, 0.0, 0.2615], ["H", 0.6667, 0.1667, 0.2615], ["H", 0.8333, 0.5, 0.2615], ["H", 0.0, 0.8333, 0.2615], ["H", 0.0, 0.3333, 0.2615], ["O", 0.811, 0.4141, 0.7548], ["O", 0.2214, 0.6625, 0.8572], ["O", 0.7808, 0.6423, 0.7195], ["Y", 0.1217, 0.9641, 0.6761], ["O", 0.0156, 0.9455, 0.8553], ["O", 0.8356, 0.668, 0.6468], ["O", 0.9894, 0.0034, 0.6454], ["O", 0.1634, 0.8517, 0.9628], ["O", 0.3324, 0.6909, 0.7078], ["O", 0.9393, 0.1948, 0.9097], ["Y", 0.4177, 0.1372, 0.8043], ["Y", 0.4802, 0.1509, 0.6764], ["O", 0.7839, 0.7595, 0.8199], ["O", 0.1405, 0.8122, 0.7075], ["Y", 0.8007, 0.4206, 0.804], ["O", 0.7346, 0.5604, 0.8915], ["Al", 0.7893, 0.1254, 0.8016], ["Y", 0.6734, 0.6482, 0.6774], ["O", 0.3201, 0.164, 0.6451], ["O", 0.5821, 0.3984, 0.7926], ["O", 0.5038, 0.9974, 0.7077], ["O", 0.148, 0.3111, 0.8556], ["Y", 0.7687, 0.8763, 0.8592], ["O", 0.0326, 0.7676, 0.9112], ["Y", 0.1548, 0.6535, 0.6744], ["Y", 0.5614, 0.5923, 0.811], ["O", 0.9932, 0.4818, 0.9003], ["O", 0.7954, 0.3882, 0.8516], ["O", 0.9982, 0.501, 0.7058], ["Y", 0.1959, 0.1345, 0.8758], ["O", 0.3288, 0.6841, 0.9624], ["O", 0.992, 0.0056, 0.7109], ["Y", 0.3723, 0.5845, 0.7475], ["O", 0.0897, 0.05, 0.9184], ["O", 0.3398, 0.1914, 0.964], ["Y", 0.9729, 0.6531, 0.7381], ["O", 0.8082, 0.0827, 0.8385], ["O", 0.6845, 0.8183, 0.9046], ["Y", 0.1761, 0.1005, 0.7453], ["O", 0.3934, 0.0899, 0.7557], ["Al", 0.0357, 0.8824, 0.9407], ["O", 0.0014, 0.8612, 0.7621], ["Y", 0.5016, 0.8347, 0.6762], ["O", 0.6601, 0.8108, 0.9648], ["Y", 0.5197, 0.8291, 0.9335], ["Y", 0.1524, 0.67, 0.9309], ["Y", 0.7876, 0.848, 0.7462], ["O", 0.3214, 0.5238, 0.8011], ["O", 0.9523, 0.3078, 0.7979], ["Y", 0.829, 0.3481, 0.6761], ["O", 0.3708, 0.8815, 0.9083], ["O", 0.3916, 0.2793, 0.9093], ["Al", 0.3536, 0.3693, 0.9396], ["O", 0.8591, 0.7011, 0.9619], ["O", 0.8262, 0.1742, 0.6458], ["Y", 0.2237, 0.6738, 0.8054], ["O", 0.1974, 0.1223, 0.797], ["O", 0.1694, 0.8328, 0.6451], ["O", 0.4968, 0.997, 0.6454], ["O", 0.1816, 0.3211, 0.7516], ["Y", 0.6065, 0.4474, 0.7414], ["Y", 0.6759, 0.6419, 0.93], ["Y", 0.6493, 0.1495, 0.7424], ["O", 0.6483, 0.1663, 0.7958], ["Y", 0.8355, 0.318, 0.9344], ["O", 0.4672, 0.4449, 0.8491], ["O", 0.6435, 0.2144, 0.9047], ["O", 0.2917, 0.1543, 0.7011], ["O", 0.791, 0.0444, 0.7675], ["Y", 0.1602, 0.3024, 0.8055], ["O", 0.9929, 0.4966, 0.6441], ["Al", 0.0061, 0.1397, 0.9408], ["O", 0.593, 0.6398, 0.7623], ["Y", 0.392, 0.8894, 0.8598], ["O", 0.4147, 0.7852, 0.7701], ["O", 0.5176, 0.7656, 0.8493], ["Y", 0.997, 0.3634, 0.7445], ["O", 0.1714, 0.3093, 0.9595], ["Y", 0.454, 0.1198, 0.9333], ["O", 0.516, 0.998, 0.9636], ["O", 0.6711, 0.8334, 0.6461], ["Y", 0.9311, 0.2853, 0.8682], ["Y", 0.3258, 0.8623, 0.7388], ["O", 0.6502, 0.3191, 0.6456], ["O", 0.9888, 0.9926, 0.9658], ["Y", 0.0317, 0.8664, 0.8117], ["Y", 0.3512, 0.5434, 0.8692], ["O", 0.6344, 0.3015, 0.7078], ["O", 0.1576, 0.3337, 0.6461], ["O", 0.397, 0.5364, 0.916], ["O", 0.5036, 0.4871, 0.9635], ["O", 0.3346, 0.6715, 0.6454], ["O", 0.132, 0.5984, 0.7595], ["O", 0.8652, 0.1636, 0.964], ["O", 0.6838, 0.8425, 0.703], ["O", 0.8398, 0.1992, 0.7106], ["Y", 0.8553, 0.0393, 0.6793], ["Y", 0.58, 0.3431, 0.8742], ["O", 0.3947, 0.1195, 0.8561], ["O", 0.4981, 0.4967, 0.6457], ["O", 0.9898, 0.6398, 0.8163], ["O", 0.2797, 0.8976, 0.8148], ["Y", 0.944, 0.6194, 0.8719], ["Y", 0.3208, 0.3489, 0.6747], ["O", 0.0023, 0.5023, 0.9629], ["O", 0.4706, 0.4922, 0.709], ["O", 0.6593, 0.3138, 0.9627]]}, "definitions": "The barrier for holes is the channel's valence edge less the insulator's, and that for electrons is the insulator's conduction edge less the channel's. By our own rule, the glass's valence edge passes over one filled level for every 20 anions, which in oxides usually puts it 0.2 to 0.7 eV under the highest, and with nitrogen can put it further. Its conduction edge passes over up to as many empty levels that are spread over fewer than ten atoms.", "run_times": ["r²SCAN and HSE06 on the channel's crystal (8 atoms): 8 s on 16 vCPUs (Intel Xeon).", "melt, quench and vibrations of the glass with PET-MAD, 6 runs (100 atoms): 1,407 to 1,757 s each on 4 vCPUs (AMD EPYC).", "r²SCAN relaxation of the glass in the DFT code, 6 runs (100 atoms): 154 to 314 s each on 16 vCPUs (AMD EPYC).", "levels of the glass in the DFT code, once with HSE06 and twice with dielectric-dependent PBE0, 6 runs (100 atoms): 286 to 358 s each on 16 vCPUs (AMD EPYC, Intel Xeon).", "melt and quench of the insulator on the channel with PET-MAD, 10 runs (275 atoms): 812 to 1,615 s each on 16 vCPUs (AMD EPYC, Intel Xeon).", "r²SCAN relaxation of the stack in the DFT code, 10 runs (371 atoms): 208 to 625 s each on 16 vCPUs (AMD EPYC, Intel Xeon)."]}